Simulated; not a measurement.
{"formula": "CrRh", "space_group": "Cmmm", "property": "altermagnetism and spin splitting", "method": {"name": "r²SCAN", "program": "dft", "known_error": "Its classing of a given order agreed with a second analysis for all 137 antiferromagnets in our tests, so it is as sure as the calculated order and structure."}, "notes": ["These values belong to the calculated collinear order, which may well not be the real one, and another order would have others.", "The remaining notes are on the crystal's structure and ground state.", "r²SCAN can give a metal moments that are too large, or that the real one lacks, and can choose the wrong order.", "r²SCAN's large moments on Cr made several metals' volumes over 5% too large in our tests."], "structure": {"cell": {"a": 5.892, "b": 6.646, "c": 2.758}, "sites": [["Cr", "4g", 0.2082, 0, 0], ["Rh", "4j", 0, 0.289, 0.5]], "relaxed_in": "r²SCAN", "starting_structure": "a calculated one from the Alexandria database"}, "values": {"is_altermagnet": false, "largest_spin_moment_within_a_sphere_μB": 2.65}, "ground_state": {"method": "r²SCAN", "program": "dft", "energy_above_hull_meV_per_atom": 0, "magnetic_order": "antiferromagnetic"}, "notes_on_the_results": {"notes": ["In the calculated order, spins are opposed in all of the Cr–Cr pairs at 2.45 Å and in all at 2.76 Å. The real crystal's pattern can be another.", "It isn't an altermagnet, since a translation takes one spin's atoms to the other's, which makes the two spins' bands the same at every k-point. None of the orders that were searched is one."]}}